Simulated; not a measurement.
{"formula": "Mg2TiRh5B2", "space_group": "P4/mbm", "property": "Seebeck coefficient against doping and temperature", "of": {"carriers": "electrons"}, "method": {"name": "Boltzmann equation at a constant relaxation time, on HSE06's bands with spin–orbit coupling, as our own script fitted them to its levels and r²SCAN's", "program": "The DFT code and BoltzTraP2 26.3.1", "known_error": "In our tests on five undoped semimetals at 300 K, it had the wrong sign in two, and missed the measured coefficients by 8 to 79 μV/K, while it gave another, Fe₂VAl, a false gap of about 1 eV. In later tests with the DFT code on ScAs and WSi₂, whose bands overlap by over 1 eV, it had the right signs, and missed their small coefficients by up to 7 μV/K. Our only test on a doped crystal whose bands overlap by over 0.1 eV in r²SCAN was Cu₃SbSe₄, which is really a semiconductor, and there it missed measured coefficients by up to 370 μV/K."}, "notes": ["Each mass is that of one parabolic band with as many electrons and the same conductivity or Seebeck coefficient. Those are of the electrons alone, and count the undoped crystal's own among them. The Seebeck mass is null where no such band was found.", "The values without an axis are for grains of all orientations side by side.", "While one sign of carrier conducts, the coefficient depends on how the relaxation time changes with energy, and not on its length. The second set of values has scattering in proportion to the density of states, which in doped crystals missed measurements by more, nearly always falling short, and sometimes had the wrong sign. Among undoped semimetals it had the measured sign in CoSi, NbP, NbAs, TaAs and ScAs, but on r²SCAN's bands not in Fe₂VAl.", "Doping only moves the Fermi level in the static crystal's bands, which is crude at 10²¹ per cm³. Phonon drag and polarons are left out, and whether the crystal can be so doped or so heated isn't calculated."], "caution": "Some of these results are doubtful; see the notes after them.", "structure": {"cell": {"a": 9.388, "c": 2.936}, "sites": [["Mg", "4g", 0.1764, 0.6764, 0], ["Ti", "2a", 0, 0, 0], ["Rh", "2c", 0, 0.5, 0.5], ["Rh", "8j", 0.071, 0.2163, 0.5], ["B", "4g", 0.3764, 0.8764, 0]], "relaxed_in": "r²SCAN", "starting_structure": "a calculated one from the Materials Cloud three-dimensional crystals database, as copied in the data set Massive Atomic Diversity"}, "values": {"net_doping_per_cm3": [1e+18, 1e+19, 1e+20, 1e+21], "seebeck_coefficient_microvolt_per_K": {"300 K": [-2, -2, -1, 3], "600 K": [1, 2, 2, 8], "900 K": [7, 7, 7, 12]}, "seebeck_coefficient_with_scattering_by_density_of_states_microvolt_per_K": {"300 K": [-10, -10, -8, 0], "600 K": [-13, -13, -12, 0], "900 K": [-11, -11, -10, 3]}, "seebeck_coefficient_by_axis_microvolt_per_K": {"a": {"300 K": [-4, -4, -4, 2], "600 K": [-2, -2, -2, 3], "900 K": [-1, -1, 0, 2]}, "c": {"300 K": [0, 0, 1, 4], "600 K": [5, 5, 5, 13], "900 K": [12, 12, 13, 20]}}, "conductivity_over_relaxation_time_1e18_per_ohm_m_s": {"300 K": [290, 290, 290, 290], "600 K": [290, 290, 290, 280], "900 K": [280, 280, 280, 270]}, "conductivity_over_relaxation_time_by_axis_1e18_per_ohm_m_s": {"a": {"300 K": [190, 190, 190, 190], "600 K": [190, 190, 190, 190], "900 K": [190, 190, 190, 190]}, "c": {"300 K": [500, 500, 500, 480], "600 K": [480, 480, 480, 470], "900 K": [470, 470, 470, 450]}}, "undoped_seebeck_coefficient_microvolt_per_K": {"300 K": -2, "600 K": 1, "900 K": 7}, "undoped_seebeck_coefficient_with_scattering_by_density_of_states_microvolt_per_K": {"300 K": -10, "600 K": -13, "900 K": -11}, "undoped_seebeck_coefficient_by_axis_microvolt_per_K": {"a": {"300 K": -4, "600 K": -2, "900 K": -1}, "c": {"300 K": 0, "600 K": 5, "900 K": 12}}, "undoped_conductivity_over_relaxation_time_1e18_per_ohm_m_s": {"300 K": 290, "600 K": 290, "900 K": 280}, "undoped_conductivity_over_relaxation_time_by_axis_1e18_per_ohm_m_s": {"a": {"300 K": 190, "600 K": 190, "900 K": 190}, "c": {"300 K": 500, "600 K": 480, "900 K": 470}}, "undoped_carriers_of_each_sign_per_cm3": {"300 K": 3.8e+21, "600 K": 3.9e+21, "900 K": 3.9e+21}, "fermi_level_above_the_conduction_band_bottom_eV": {"300 K": [1.44, 1.44, 1.45, 1.51], "600 K": [1.44, 1.44, 1.45, 1.52], "900 K": [1.45, 1.45, 1.46, 1.52]}, "conductivity_mass_in_electron_masses": {"300 K": [1.9, 1.9, 1.9, 2.0], "600 K": [1.9, 1.9, 1.9, 2.0], "900 K": [1.9, 1.9, 1.9, 1.9]}, "seebeck_mass_in_electron_masses": {"300 K": [null, null, null, 0.4], "600 K": [0.34, 0.34, 0.36, 0.56], "900 K": [0.54, 0.54, 0.56, 0.86]}, "highest_power_factor_over_relaxation_time_1e10_W_per_m_K2_s": {"300 K": 0.12}, "doping_at_that_power_factor_per_cm3": {"300 K": 1e+17}, "seebeck_coefficient_at_that_power_factor_microvolt_per_K": {"300 K": -2}, "overlap_of_these_bands_eV": 2.37}, "ground_state": {"method": "r²SCAN", "program": "dft", "energy_above_hull_meV_per_atom": 2, "magnetic_order": "none"}, "notes_on_the_results": {"notes": ["The bands are r²SCAN's, corrected by a fit to HSE06's own levels at 63 k-points. Near the edges the fit misses a point that is left out of it by about 29 meV, on average.", "The bands have an overlap of 2.37 eV, against an overlap of 1.69 eV in r²SCAN with spin–orbit coupling. A narrow gap or an overlap can change much with the method, and these results with it.", "Within 0.3 eV of their bottom, the conduction bands have minima at X (2 valleys) and at M (one valley, 0.06 eV higher). Near the conduction band's bottom the fit misses one of HSE06's own levels by 38 meV, so a valley there may be only the fit's, and the electrons' masses and coefficients may be well off. Valleys with a barrier of under 15 meV between them count as one.", "BoltzTraP2 interpolated the bands from 640 k-points that symmetry leaves distinct, and misses further points in and around the overlap by about 9 meV.", "If the real crystal has a gap, even HSE06 may leave it too narrow or closed, since the structure was relaxed without one, which can move the bonds that set it.", "The undoped crystal's own electrons and holes change the coefficient by 10 μV/K or more up to 10²¹ per cm³ at 300 K, up to 10²¹ at 600 K and up to 10²¹ at 900 K, and the second set's often at heavier doping and lower temperature too. Those values, of which some even have their sign reversed, hang on the overlap, and on giving electrons and holes the same relaxation time.", "The undoped values hang on the overlap, and the coefficient above all on the assumption that electrons and holes have the same relaxation time. At 600 and 900 K the two sets disagree even in its sign, so the bands alone don't settle it.", "The highest power factor is sought among the dopings of 10¹⁷ to 10²¹ per cm³ that give the coefficient the carriers' own sign, and leave the Fermi level within 0.5 eV of the overlap. At 300 K it is still rising at one of those limits. At 600 and 900 K there is no such doping. At 300 K its coefficient is under 100 μV/K in size, so the carriers' own conduction of heat would leave a poor thermoelectric."]}, "run_times": {"this_property": ["r²SCAN+SOC single point with band energies, 19 runs (20 atoms, 224 k-points): from 29 s (bands at 9 k-points) to 97 s (bands at 50 k-points) on 16 vCPUs, summing to 16 min.", "Gaussian-process model of a hybrid's correction to the bands, 5 runs: 1 to 2 s each on 4 vCPUs (AMD EPYC), summing to 9 s.", "HSE06+SOC single point with band energies, 9 runs (20 atoms, 20 k-points, bands at 6 k-points, light settings): 47 to 81 s each on 32 vCPUs (AMD EPYC), summing to 10 min.", "BoltzTraP2, band interpolation and Boltzmann transport (20 atoms, 40 bands, 640 irreducible k-points): 23 s on 4 vCPUs (AMD EPYC).", "BoltzTraP2, band interpolation and search for valleys (20 atoms, 40 bands, 640 irreducible k-points): 10 s on 4 vCPUs (AMD EPYC).", "Together these used 9.8 vCPU-hours."]}}